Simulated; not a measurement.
{"material": "amorphous Si₁O₀.₈N₀.₈ on Ge", "family": "amorphous insulators on silicon, germanium and other cubic channels", "design": {"channel": "Ge", "host": "Si", "guest": null, "share": 0.5, "nitrogen": 0.5}, "what": "one periodic stack of amorphous Si₁O₀.₈N₀.₈ and Ge(001), with two interfaces", "formula": "Ge88N54O55Si60", "method": "A stack is periodic, with two abrupt interfaces on Ge(001), and has no native oxide, interlayer, hydrogen or fixed charge. The insulator has just enough extra anions to take the electrons of the faces' cut bonds. The insulator was melted and quenched between the faces by the learned potential PET-MAD, with every mass set to 25 u, under restraints that keep the channel whole, its back bonds free of anions, the anions apart and the film unpolarised. Then r²SCAN relaxed it for up to about eight steps at one k-point, with the channel's inner planes held, and lined up the two sides by the potentials at their atoms. The insulator's edges are medians over 5 cells of the glass alone, which PET-MAD quenched and r²SCAN relaxed. They are from PBE0 with 1/ε∞ of exact exchange, in one snapshot of PET-MAD's zero-point and 300 K vibrations. The channel's edges are HSE06's at r²SCAN's lattice, with the valence edge raised as spin–orbit coupling raises r²SCAN's. The code is our DFT code, but for the channel's lattice and spin–orbit shift and the glass's ε∞, which are VASP's.", "check_against_measurements": {"summary": "This method failed its check, against internal photoemission from one group on 12 channels and photoemission from seven groups on silicon. Between channels, a change in the insulator's conduction edge over the channel's valence edge was 0.68 eV off (root mean square), where 0.5 was allowed and predicting no change gives 0.70. A change of insulator was 0.69 eV off for electrons, against 0.64, and 0.87 for holes, against 0.92. Without silica, both were about twice as far off as predicting no change. Against internal photoemission, the conduction edges of insulators other than silica lay 0.5 eV too low on silicon, on average, and 0.5 eV too high on germanium. Barriers for holes were 0.7 eV too high on average, and Al₂O₃'s and HfO₂'s on silicon 0.9 to 2.3 eV too high. Nine of the alloy channels weren't compared, SiGe among them. The channel's gap, which the barrier for electrons subtracts, is unchecked, as are the density, the permittivity and the bonds.", "properties": {}}, "caveats": ["The potential feels no long-range field, and it sets where the ions near the interface end up, and so the interface's dipole. Melting eight pairs again in r²SCAN moved their mean barriers by up to 0.7 eV, and the standard errors leave that out.", "A stack has a gap if r²SCAN gives it over 0.3 eV at its one k-point. The others are averaged in, and the mean is unsound if they are the majority.", "By our own rule, a cell is partly crystallised if its cations' strongest Bragg peak is over half a perfect crystal's. Glassy ones have 0.15 to 0.4 of it, and some lie between.", "The hybrid's gaps of these glasses can miss those of real films by about 2 eV either way. Silica's is 9.9 eV against a measured 8.9 (Afanas'ev and Stesmans, 2000)."], "this_stack": {"electron_barrier_ev": null, "hole_barrier_ev": null, "r2scan_gap_at_one_k_point_ev": 0.216}, "mean_of_all_stacks": {"electron_barrier_ev": null, "hole_barrier_ev": null, "percent_with_a_gap": 20.0}, "partly_crystallised": false, "strongest_bragg_peak_of_the_cations": 0.212, "mean_atom_of_the_channel_faces": {"bonds_to_insulator_anions": 1.875, "bonds_to_insulator_cations": 0.125, "bonds_along_the_face": 0.0, "share_with_under_four_bonds": 0.25}, "largest_force_left_ev_angstrom": 0.044, "quench_ps": 13.8, "structure_from_learned_potential": {"lattice_angstrom": [[11.361, 0.0, 0.0], [0.0, 11.361, 0.0], [0.0, 0.0, 32.159]], "sites_fractional": [["Ge", 0.9899, 0.9336, 0.4397], ["Ge", 0.2809, 0.2627, 0.4543], ["Ge", 0.0496, 0.5321, 0.4409], ["Ge", 0.2492, 0.7468, 0.4408], ["Ge", 0.5167, 0.0084, 0.4428], ["Ge", 0.7336, 0.2174, 0.4424], ["Ge", 0.5666, 0.5306, 0.4481], ["Ge", 0.7613, 0.7437, 0.4395], ["Ge", 0.1468, 0.37, 0.4029], ["Ge", 0.3747, 0.1279, 0.4015], ["Ge", 0.1336, 0.8588, 0.3905], ["Ge", 0.3999, 0.6248, 0.4043], ["Ge", 0.6351, 0.3739, 0.3992], ["Ge", 0.8899, 0.1105, 0.4032], ["Ge", 0.6323, 0.874, 0.3978], ["Ge", 0.8894, 0.6215, 0.3962], ["Ge", 0.0059, 0.2522, 0.358], ["Ge", 0.2546, 0.0041, 0.3543], ["Ge", 0.9982, 0.7461, 0.3497], ["Ge", 0.2613, 0.5023, 0.3572], ["Ge", 0.5003, 0.2519, 0.3553], ["Ge", 0.7562, 0.0036, 0.3546], ["Ge", 0.5031, 0.7529, 0.3545], ["Ge", 0.7569, 0.4984, 0.354], ["Ge", 0.125, 0.125, 0.3091], ["Ge", 0.375, 0.375, 0.3091], ["Ge", 0.125, 0.625, 0.3091], ["Ge", 0.375, 0.875, 0.3091], ["Ge", 0.625, 0.125, 0.3091], ["Ge", 0.875, 0.375, 0.3091], ["Ge", 0.625, 0.625, 0.3091], ["Ge", 0.875, 0.875, 0.3091], ["Ge", 0.0, 0.0, 0.265], ["Ge", 0.25, 0.25, 0.265], ["Ge", 0.0, 0.5, 0.265], ["Ge", 0.25, 0.75, 0.265], ["Ge", 0.5, 0.0, 0.265], ["Ge", 0.75, 0.25, 0.265], ["Ge", 0.5, 0.5, 0.265], ["Ge", 0.75, 0.75, 0.265], ["Ge", 0.125, 0.375, 0.2208], ["Ge", 0.375, 0.125, 0.2208], ["Ge", 0.125, 0.875, 0.2208], ["Ge", 0.375, 0.625, 0.2208], ["Ge", 0.625, 0.375, 0.2208], ["Ge", 0.875, 0.125, 0.2208], ["Ge", 0.625, 0.875, 0.2208], ["Ge", 0.875, 0.625, 0.2208], ["Ge", 0.0, 0.25, 0.1766], ["Ge", 0.25, 0.0, 0.1766], ["Ge", 0.0, 0.75, 0.1766], ["Ge", 0.25, 0.5, 0.1766], ["Ge", 0.5, 0.25, 0.1766], ["Ge", 0.75, 0.0, 0.1766], ["Ge", 0.5, 0.75, 0.1766], ["Ge", 0.75, 0.5, 0.1766], ["Ge", 0.125, 0.125, 0.1325], ["Ge", 0.375, 0.375, 0.1325], ["Ge", 0.125, 0.625, 0.1325], ["Ge", 0.375, 0.875, 0.1325], ["Ge", 0.625, 0.125, 0.1325], ["Ge", 0.875, 0.375, 0.1325], ["Ge", 0.625, 0.625, 0.1325], ["Ge", 0.875, 0.875, 0.1325], ["Ge", 0.002, 0.9945, 0.0907], ["Ge", 0.2574, 0.2508, 0.089], ["Ge", 0.9961, 0.508, 0.0861], ["Ge", 0.2466, 0.7525, 0.0846], ["Ge", 0.4927, 0.0043, 0.0902], ["Ge", 0.7489, 0.2492, 0.09], ["Ge", 0.5021, 0.4963, 0.0871], ["Ge", 0.7481, 0.7477, 0.0883], ["Ge", 0.1443, 0.3909, 0.048], ["Ge", 0.3692, 0.1192, 0.042], ["Ge", 0.1125, 0.887, 0.0389], ["Ge", 0.3744, 0.6183, 0.0424], ["Ge", 0.6258, 0.3615, 0.0436], ["Ge", 0.8704, 0.1146, 0.0504], ["Ge", 0.6368, 0.8991, 0.0496], ["Ge", 0.8564, 0.6185, 0.0384], ["Ge", 0.9985, 0.2576, 0.0205], ["Ge", 0.1737, 0.0819, 0.0054], ["Ge", 0.9433, 0.7885, 0.9995], ["Ge", 0.2433, 0.5141, 0.9865], ["Ge", 0.5374, 0.2044, 0.0005], ["Ge", 0.7897, 0.0358, 0.9847], ["Ge", 0.5295, 0.7456, 0.014], ["Ge", 0.7588, 0.4518, 0.9916], ["N", 0.6897, 0.1123, 0.5633], ["Si", 0.9217, 0.8104, 0.6954], ["Si", 0.9725, 0.5635, 0.6768], ["N", 0.8702, 0.8345, 0.4666], ["N", 0.3212, 0.3532, 0.8015], ["Si", 0.984, 0.3879, 0.9453], ["Si", 0.2494, 0.7553, 0.7954], ["Si", 0.7778, 0.5584, 0.9067], ["N", 0.7374, 0.2646, 0.9087], ["O", 0.0119, 0.0074, 0.8172], ["O", 0.5169, 0.2204, 0.8107], ["Si", 0.1733, 0.7535, 0.9405], ["O", 0.6294, 0.9092, 0.9263], ["Si", 0.9086, 0.9054, 0.5115], ["Si", 0.0769, 0.8891, 0.7384], ["N", 0.8457, 0.2219, 0.7736], ["Si", 0.6571, 0.8968, 0.8087], ["N", 0.8804, 0.1584, 0.8554], ["Si", 0.8279, 0.5202, 0.8106], ["O", 0.7465, 0.0911, 0.6423], ["N", 0.5057, 0.3547, 0.739], ["Si", 0.4617, 0.379, 0.5083], ["Si", 0.4509, 0.8287, 0.7415], ["N", 0.3969, 0.3669, 0.4629], ["Si", 0.2107, 0.5681, 0.8637], ["O", 0.1101, 0.43, 0.779], ["O", 0.1649, 0.4375, 0.8578], ["O", 0.3304, 0.795, 0.8339], ["Si", 0.1545, 0.1936, 0.9158], ["N", 0.1627, 0.015, 0.7266], ["Si", 0.544, 0.6511, 0.5996], ["Si", 0.6709, 0.1789, 0.6122], ["Si", 0.4082, 0.8345, 0.646], ["Si", 0.9451, 0.5035, 0.528], ["N", 0.6201, 0.7032, 0.9738], ["Si", 0.2634, 0.9993, 0.9116], ["N", 0.6327, 0.6506, 0.5608], ["N", 0.1496, 0.6418, 0.4686], ["N", 0.9944, 0.3133, 0.6303], ["Si", 0.5144, 0.2096, 0.7596], ["N", 0.5174, 0.1984, 0.6191], ["O", 0.0224, 0.4245, 0.5601], ["Si", 0.5195, 0.9133, 0.894], ["O", 0.7715, 0.5539, 0.8556], ["N", 0.3701, 0.1829, 0.7426], ["O", 0.9624, 0.7478, 0.8505], ["O", 0.8666, 0.0836, 0.94], ["O", 0.3949, 0.9578, 0.7493], ["O", 0.5725, 0.9373, 0.8468], ["N", 0.9177, 0.5102, 0.9191], ["N", 0.1342, 0.217, 0.581], ["Si", 0.4586, 0.3419, 0.831], ["N", 0.2133, 0.0934, 0.9514], ["Si", 0.0276, 0.7039, 0.8087], ["Si", 0.1358, 0.7484, 0.6511], ["Si", 0.8539, 0.3575, 0.6429], ["O", 0.4828, 0.7788, 0.6092], ["Si", 0.6221, 0.6767, 0.7856], ["Si", 0.77, 0.6262, 0.6485], ["O", 0.4339, 0.9749, 0.6401], ["N", 0.3776, 0.5611, 0.676], ["Si", 0.8631, 0.1944, 0.9076], ["N", 0.5095, 0.2794, 0.9521], ["Si", 0.0305, 0.5929, 0.9348], ["O", 0.8421, 0.0374, 0.5086], ["Si", 0.4979, 0.631, 0.6867], ["N", 0.8702, 0.6728, 0.6901], ["O", 0.1664, 0.642, 0.8205], ["Si", 0.8758, 0.0211, 0.8355], ["O", 0.0437, 0.2551, 0.7257], ["O", 0.7336, 0.773, 0.8234], ["Si", 0.2492, 0.5015, 0.6671], ["Si", 0.5774, 0.4697, 0.7638], ["O", 0.1383, 0.6359, 0.9], ["O", 0.2664, 0.8026, 0.6428], ["O", 0.6413, 0.0883, 0.9884], ["Si", 0.0198, 0.1745, 0.6112], ["O", 0.3414, 0.7391, 0.7585], ["N", 0.0995, 0.4808, 0.96], ["O", 0.2373, 0.5553, 0.5433], ["O", 0.008, 0.6318, 0.535], ["N", 0.0747, 0.8185, 0.6924], ["N", 0.1787, 0.0887, 0.8776], ["N", 0.6803, 0.6381, 0.4706], ["O", 0.5348, 0.5992, 0.7416], ["Si", 0.8246, 0.0455, 0.5586], ["Si", 0.6174, 0.3385, 0.9176], ["O", 0.0388, 0.7787, 0.6143], ["Si", 0.9003, 0.8201, 0.6087], ["Si", 0.8632, 0.0381, 0.6661], ["O", 0.53, 0.664, 0.8248], ["O", 0.2099, 0.9989, 0.5492], ["Si", 0.7055, 0.7991, 0.9478], ["N", 0.2662, 0.1271, 0.6568], ["Si", 0.7621, 0.1002, 0.759], ["Si", 0.2922, 0.0575, 0.7536], ["N", 0.0149, 0.2599, 0.9193], ["N", 0.2379, 0.3967, 0.7112], ["N", 0.0483, 0.9362, 0.4943], ["Si", 0.319, 0.4912, 0.5784], ["O", 0.353, 0.1411, 0.5775], ["O", 0.2773, 0.871, 0.4763], ["Si", 0.1462, 0.6492, 0.5226], ["O", 0.9961, 0.4719, 0.7144], ["N", 0.5854, 0.8199, 0.7693], ["Si", 0.3914, 0.343, 0.9263], ["N", 0.2344, 0.1893, 0.4991], ["N", 0.7757, 0.7153, 0.9091], ["N", 0.8935, 0.35, 0.9858], ["N", 0.852, 0.0847, 0.7158], ["N", 0.8626, 0.8931, 0.656], ["Si", 0.099, 0.3883, 0.7311], ["N", 0.4701, 0.7849, 0.6921], ["O", 0.9359, 0.6066, 0.7926], ["N", 0.7636, 0.9996, 0.7982], ["N", 0.8743, 0.9007, 0.5648], ["O", 0.2637, 0.2889, 0.9136], ["Si", 0.2204, 0.1424, 0.5459], ["N", 0.0265, 0.7307, 0.9539], ["O", 0.3549, 0.4597, 0.9532], ["O", 0.9297, 0.8749, 0.742], ["N", 0.1143, 0.8048, 0.7813], ["N", 0.8622, 0.5044, 0.6442], ["O", 0.7523, 0.2648, 0.4965], ["O", 0.8123, 0.7102, 0.6104], ["Si", 0.3472, 0.3372, 0.744], ["Si", 0.1825, 0.9001, 0.5139], ["Si", 0.1271, 0.0937, 0.8288], ["O", 0.9131, 0.1298, 0.583], ["O", 0.5323, 0.2433, 0.5303], ["N", 0.3901, 0.3738, 0.5562], ["O", 0.6246, 0.128, 0.7459], ["Si", 0.8278, 0.7821, 0.8653], ["Si", 0.6768, 0.5739, 0.5215], ["O", 0.2519, 0.6709, 0.9709], ["Si", 0.388, 0.1047, 0.6297], ["N", 0.6229, 0.109, 0.468], ["N", 0.0157, 0.0812, 0.6539], ["Si", 0.9026, 0.2271, 0.7238], ["O", 0.7407, 0.3051, 0.6164], ["N", 0.7105, 0.5485, 0.7768], ["N", 0.4831, 0.3593, 0.8832], ["N", 0.5717, 0.474, 0.5023], ["O", 0.5364, 0.4479, 0.8111], ["O", 0.9755, 0.4568, 0.4815], ["Si", 0.4274, 0.7057, 0.8555], ["O", 0.8052, 0.5102, 0.533], ["N", 0.2232, 0.8636, 0.917], ["O", 0.8924, 0.3967, 0.8208], ["N", 0.1205, 0.5997, 0.6646], ["O", 0.4107, 0.0018, 0.9037], ["Si", 0.1748, 0.3558, 0.8153], ["O", 0.1814, 0.7775, 0.54], ["O", 0.8332, 0.3074, 0.6906], ["O", 0.4762, 0.7754, 0.8946], ["O", 0.2393, 0.0528, 0.8005], ["Si", 0.9243, 0.2572, 0.8177], ["Si", 0.102, 0.3641, 0.5958], ["Si", 0.6559, 0.1719, 0.5152], ["N", 0.0808, 0.237, 0.8187], ["N", 0.6834, 0.4765, 0.9375], ["Si", 0.1497, 0.073, 0.6775], ["O", 0.8402, 0.9234, 0.8705], ["O", 0.4238, 0.5718, 0.5942], ["N", 0.6169, 0.6177, 0.6513], ["Si", 0.4515, 0.2498, 0.574], ["N", 0.809, 0.8731, 0.9791], ["N", 0.2255, 0.436, 0.6166], ["O", 0.3487, 0.59, 0.8676]]}, "structure_after_r2scan": {"lattice_angstrom": [[11.361, 0.0, 0.0], [0.0, 11.361, 0.0], [0.0, 0.0, 32.159]], "sites_fractional": [["Ge", 0.9822, 0.9347, 0.4375], ["Ge", 0.2755, 0.2549, 0.4522], ["Ge", 0.0388, 0.5311, 0.4389], ["Ge", 0.2389, 0.7451, 0.4386], ["Ge", 0.5047, 0.9945, 0.4572], ["Ge", 0.7268, 0.2175, 0.441], ["Ge", 0.5584, 0.53, 0.445], ["Ge", 0.7493, 0.7472, 0.437], ["Ge", 0.1406, 0.3692, 0.4003], ["Ge", 0.3833, 0.113, 0.401], ["Ge", 0.128, 0.8604, 0.3891], ["Ge", 0.3944, 0.6272, 0.4037], ["Ge", 0.6289, 0.3724, 0.3982], ["Ge", 0.884, 0.1115, 0.4027], ["Ge", 0.6161, 0.8857, 0.3972], ["Ge", 0.8809, 0.6222, 0.3939], ["Ge", 0.0025, 0.2491, 0.3568], ["Ge", 0.2536, 0.0044, 0.3535], ["Ge", 0.9956, 0.7446, 0.3489], ["Ge", 0.2598, 0.5025, 0.3568], ["Ge", 0.496, 0.248, 0.3551], ["Ge", 0.7522, 0.0013, 0.3544], ["Ge", 0.5017, 0.7529, 0.3539], ["Ge", 0.7519, 0.4952, 0.3529], ["Ge", 0.125, 0.125, 0.3091], ["Ge", 0.375, 0.375, 0.3091], ["Ge", 0.125, 0.625, 0.3091], ["Ge", 0.375, 0.875, 0.3091], ["Ge", 0.625, 0.125, 0.3091], ["Ge", 0.875, 0.375, 0.3091], ["Ge", 0.625, 0.625, 0.3091], ["Ge", 0.875, 0.875, 0.3091], ["Ge", 0.0, 0.0, 0.265], ["Ge", 0.25, 0.25, 0.265], ["Ge", 0.0, 0.5, 0.265], ["Ge", 0.25, 0.75, 0.265], ["Ge", 0.5, 0.0, 0.265], ["Ge", 0.75, 0.25, 0.265], ["Ge", 0.5, 0.5, 0.265], ["Ge", 0.75, 0.75, 0.265], ["Ge", 0.125, 0.375, 0.2208], ["Ge", 0.375, 0.125, 0.2208], ["Ge", 0.125, 0.875, 0.2208], ["Ge", 0.375, 0.625, 0.2208], ["Ge", 0.625, 0.375, 0.2208], ["Ge", 0.875, 0.125, 0.2208], ["Ge", 0.625, 0.875, 0.2208], ["Ge", 0.875, 0.625, 0.2208], ["Ge", 0.0, 0.25, 0.1766], ["Ge", 0.25, 0.0, 0.1766], ["Ge", 0.0, 0.75, 0.1766], ["Ge", 0.25, 0.5, 0.1766], ["Ge", 0.5, 0.25, 0.1766], ["Ge", 0.75, 0.0, 0.1766], ["Ge", 0.5, 0.75, 0.1766], ["Ge", 0.75, 0.5, 0.1766], ["Ge", 0.125, 0.125, 0.1325], ["Ge", 0.375, 0.375, 0.1325], ["Ge", 0.125, 0.625, 0.1325], ["Ge", 0.375, 0.875, 0.1325], ["Ge", 0.625, 0.125, 0.1325], ["Ge", 0.875, 0.375, 0.1325], ["Ge", 0.625, 0.625, 0.1325], ["Ge", 0.875, 0.875, 0.1325], ["Ge", 0.9973, 0.9992, 0.0899], ["Ge", 0.2517, 0.2557, 0.0882], ["Ge", 0.9935, 0.51, 0.0856], ["Ge", 0.2412, 0.7557, 0.0844], ["Ge", 0.4874, 0.0149, 0.0888], ["Ge", 0.7427, 0.2547, 0.0898], ["Ge", 0.4963, 0.501, 0.0868], ["Ge", 0.7508, 0.7466, 0.0885], ["Ge", 0.136, 0.393, 0.0452], ["Ge", 0.357, 0.1229, 0.0397], ["Ge", 0.1046, 0.8898, 0.037], ["Ge", 0.3594, 0.6152, 0.0416], ["Ge", 0.6159, 0.3646, 0.0429], ["Ge", 0.8614, 0.1188, 0.0498], ["Ge", 0.6128, 0.8765, 0.0536], ["Ge", 0.8517, 0.6192, 0.0364], ["Ge", 0.9843, 0.2638, 0.0191], ["Ge", 0.1593, 0.086, 0.004], ["Ge", 0.928, 0.7951, 0.999], ["Ge", 0.229, 0.5202, 0.9848], ["Ge", 0.5223, 0.2128, 0.9994], ["Ge", 0.7742, 0.0455, 0.9844], ["Ge", 0.5101, 0.739, 0.0105], ["Ge", 0.7462, 0.4546, 0.9906], ["N", 0.6775, 0.1134, 0.5608], ["Si", 0.9045, 0.8102, 0.6928], ["Si", 0.9544, 0.5638, 0.6733], ["N", 0.8598, 0.8366, 0.4633], ["N", 0.3021, 0.355, 0.7986], ["Si", 0.9688, 0.3956, 0.9437], ["Si", 0.2341, 0.7578, 0.7932], ["Si", 0.7621, 0.5673, 0.9061], ["N", 0.7196, 0.2704, 0.9072], ["O", 0.9948, 0.0141, 0.815], ["O", 0.5045, 0.2305, 0.8084], ["Si", 0.1563, 0.765, 0.94], ["O", 0.6149, 0.9212, 0.9233], ["Si", 0.8968, 0.9059, 0.5088], ["Si", 0.0616, 0.89, 0.7351], ["N", 0.8319, 0.2264, 0.7708], ["Si", 0.6376, 0.9087, 0.8068], ["N", 0.8622, 0.166, 0.8533], ["Si", 0.8094, 0.5274, 0.8092], ["O", 0.7317, 0.0914, 0.6401], ["N", 0.4893, 0.3574, 0.7369], ["Si", 0.4513, 0.3787, 0.5055], ["Si", 0.436, 0.8244, 0.7399], ["N", 0.3909, 0.3595, 0.4594], ["Si", 0.1919, 0.5745, 0.8627], ["O", 0.0922, 0.4353, 0.776], ["O", 0.1475, 0.4441, 0.8552], ["O", 0.3137, 0.8021, 0.8313], ["Si", 0.137, 0.2003, 0.914], ["N", 0.15, 0.0141, 0.7235], ["Si", 0.5278, 0.654, 0.5951], ["Si", 0.6567, 0.1786, 0.6099], ["Si", 0.3901, 0.8344, 0.6438], ["Si", 0.9286, 0.5039, 0.525], ["N", 0.5922, 0.7124, 0.9671], ["Si", 0.2455, 0.007, 0.9096], ["N", 0.6144, 0.6629, 0.5555], ["N", 0.1372, 0.6405, 0.4657], ["N", 0.9778, 0.3128, 0.6261], ["Si", 0.4997, 0.2142, 0.7575], ["N", 0.5025, 0.1969, 0.616], ["O", 0.0065, 0.4222, 0.5557], ["Si", 0.5015, 0.9259, 0.8924], ["O", 0.7579, 0.566, 0.8546], ["N", 0.3563, 0.1829, 0.7405], ["O", 0.9466, 0.7546, 0.8481], ["O", 0.849, 0.0897, 0.9386], ["O", 0.378, 0.9538, 0.7485], ["O", 0.5538, 0.948, 0.8448], ["N", 0.9013, 0.5185, 0.918], ["N", 0.1182, 0.2155, 0.5773], ["Si", 0.4397, 0.3494, 0.8283], ["N", 0.1926, 0.0982, 0.9495], ["Si", 0.0112, 0.7096, 0.8063], ["Si", 0.1185, 0.7489, 0.6482], ["Si", 0.8384, 0.3574, 0.6397], ["O", 0.461, 0.7779, 0.6062], ["Si", 0.6189, 0.6899, 0.7945], ["Si", 0.752, 0.6261, 0.6448], ["O", 0.4169, 0.9748, 0.6372], ["N", 0.3572, 0.5671, 0.6682], ["Si", 0.8455, 0.2016, 0.9061], ["N", 0.4931, 0.2879, 0.9505], ["Si", 0.0142, 0.6017, 0.9339], ["O", 0.8316, 0.0383, 0.5061], ["Si", 0.4796, 0.6297, 0.6822], ["N", 0.8522, 0.6732, 0.6864], ["O", 0.1493, 0.6469, 0.8189], ["Si", 0.8598, 0.0288, 0.8336], ["O", 0.0302, 0.2571, 0.7227], ["O", 0.7171, 0.7816, 0.8231], ["Si", 0.231, 0.5031, 0.6626], ["Si", 0.5538, 0.4814, 0.7603], ["O", 0.1189, 0.6437, 0.8982], ["O", 0.2478, 0.8065, 0.6402], ["O", 0.6246, 0.093, 0.9892], ["Si", 0.0058, 0.1731, 0.6085], ["O", 0.3279, 0.7333, 0.7573], ["N", 0.0838, 0.4886, 0.9581], ["O", 0.2224, 0.5511, 0.5391], ["O", 0.9939, 0.6312, 0.5313], ["N", 0.0574, 0.8167, 0.6898], ["N", 0.162, 0.0967, 0.8753], ["N", 0.6718, 0.6371, 0.4671], ["O", 0.5163, 0.5932, 0.7316], ["Si", 0.8105, 0.0439, 0.556], ["Si", 0.6014, 0.3467, 0.9163], ["O", 0.0222, 0.7807, 0.6112], ["Si", 0.8835, 0.8199, 0.6061], ["Si", 0.8489, 0.0384, 0.6637], ["O", 0.5159, 0.6713, 0.8286], ["O", 0.1984, 0.996, 0.5474], ["Si", 0.6857, 0.8102, 0.9463], ["N", 0.2511, 0.1323, 0.6537], ["Si", 0.7478, 0.105, 0.7564], ["Si", 0.2781, 0.0573, 0.7517], ["N", 0.9978, 0.2674, 0.9169], ["N", 0.2232, 0.3997, 0.7083], ["N", 0.0373, 0.9337, 0.4924], ["Si", 0.3042, 0.4892, 0.5747], ["O", 0.3389, 0.1405, 0.5743], ["O", 0.2633, 0.8688, 0.4739], ["Si", 0.1326, 0.6473, 0.5197], ["O", 0.9802, 0.4725, 0.7107], ["N", 0.5691, 0.8192, 0.7696], ["Si", 0.3751, 0.3505, 0.9241], ["N", 0.2204, 0.1835, 0.4959], ["N", 0.7611, 0.7249, 0.9086], ["N", 0.8804, 0.3544, 0.9842], ["N", 0.837, 0.087, 0.7133], ["N", 0.8469, 0.8935, 0.6532], ["Si", 0.084, 0.3916, 0.7282], ["N", 0.4527, 0.7848, 0.6897], ["O", 0.9177, 0.613, 0.7905], ["N", 0.7481, 0.0054, 0.7961], ["N", 0.8583, 0.8988, 0.5616], ["O", 0.2469, 0.2948, 0.9125], ["Si", 0.2067, 0.1394, 0.5434], ["N", 0.0082, 0.7413, 0.9519], ["O", 0.3382, 0.4697, 0.9493], ["O", 0.9137, 0.8761, 0.7392], ["N", 0.0995, 0.8079, 0.7785], ["N", 0.8443, 0.5043, 0.6409], ["O", 0.7445, 0.2698, 0.495], ["O", 0.7961, 0.7094, 0.6067], ["Si", 0.331, 0.3379, 0.7415], ["Si", 0.171, 0.8976, 0.512], ["Si", 0.1101, 0.1007, 0.8265], ["O", 0.8997, 0.1251, 0.5809], ["O", 0.5226, 0.2464, 0.5283], ["N", 0.373, 0.3706, 0.5522], ["O", 0.6092, 0.1306, 0.7441], ["Si", 0.8157, 0.7902, 0.8654], ["Si", 0.6622, 0.5788, 0.5188], ["O", 0.2326, 0.6796, 0.9697], ["Si", 0.3727, 0.1051, 0.6273], ["N", 0.6159, 0.1141, 0.4659], ["N", 0.0018, 0.0818, 0.6516], ["Si", 0.8891, 0.2289, 0.7211], ["O", 0.7249, 0.3054, 0.6133], ["N", 0.6876, 0.5598, 0.7777], ["N", 0.4658, 0.3651, 0.8807], ["N", 0.558, 0.4772, 0.4997], ["O", 0.5069, 0.4612, 0.8072], ["O", 0.9567, 0.4588, 0.478], ["Si", 0.4068, 0.7158, 0.8561], ["O", 0.7895, 0.5142, 0.5312], ["N", 0.209, 0.8694, 0.9137], ["O", 0.8721, 0.403, 0.8188], ["N", 0.1016, 0.5997, 0.6602], ["O", 0.3931, 0.0148, 0.9018], ["Si", 0.1568, 0.3621, 0.8127], ["O", 0.1695, 0.7742, 0.5376], ["O", 0.819, 0.3068, 0.6873], ["O", 0.4545, 0.7901, 0.8941], ["O", 0.221, 0.0577, 0.7979], ["Si", 0.9069, 0.2639, 0.8155], ["Si", 0.0854, 0.3626, 0.5918], ["Si", 0.6478, 0.1766, 0.5131], ["N", 0.0625, 0.2435, 0.8163], ["N", 0.6691, 0.4831, 0.9363], ["Si", 0.1364, 0.0753, 0.6749], ["O", 0.8248, 0.9313, 0.8686], ["O", 0.4126, 0.569, 0.5875], ["N", 0.5987, 0.6189, 0.646], ["Si", 0.4372, 0.2493, 0.5711], ["N", 0.7852, 0.8799, 0.9809], ["N", 0.2084, 0.4355, 0.6125], ["O", 0.3292, 0.599, 0.8668]]}, "definitions": "The barrier for holes is the channel's valence edge less the insulator's, and that for electrons is the insulator's conduction edge less the channel's. By our own rule, the glass's valence edge passes over one filled level for every 20 anions, which in oxides usually puts it 0.2 to 0.7 eV under the highest, and with nitrogen can put it further. Its conduction edge passes over up to as many empty levels that are spread over fewer than ten atoms.", "notes_on_the_results": {"why_null": "Most of this design's stacks have no gap, so charge can cross their interfaces and pin the line-up. The mean barriers are left null, as are those of each stack with no gap."}, "run_times": ["r²SCAN and HSE06 on the channel's crystal in our DFT code (8 atoms): 44 s on 16 vCPUs (Intel Xeon).", "melt, quench and vibrations of the glass with PET-MAD, 6 runs (125 atoms): 1,807 to 3,124 s each on 4 vCPUs (AMD EPYC).", "r²SCAN relaxation of the glass in our DFT code, 5 runs (125 atoms): 89 to 434 s each on 16 vCPUs (AMD EPYC).", "levels of the glass in our DFT code, once with HSE06 and twice with dielectric-dependent PBE0, 5 runs (125 atoms): 281 to 481 s each on 16 vCPUs (AMD EPYC, Intel Xeon).", "r²SCAN relaxation of the glass in our DFT code, with no result: 279 s on 16 vCPUs (AMD EPYC).", "melt and quench of the insulator on the channel with PET-MAD, 10 runs (257 atoms): 846 to 3,329 s each on 16 vCPUs (AMD EPYC, Intel Xeon).", "r²SCAN relaxation of the stack in our DFT code, 10 runs (257 atoms): 271 to 1,049 s each on 16 vCPUs (AMD EPYC, Intel Xeon)."]}